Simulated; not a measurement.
{"formula": "Mg2MnTaO6", "space_group": "P1", "property": "magnetic ordering temperature, exchange couplings and magnons", "method": {"name": "r²SCAN+U (U = 1.7 eV on Mn) fit to collinear orders' energies, with a classical Monte Carlo", "program": "The DFT code and UppASD 6.0.2", "known_error": "On oxides and fluorides with a U it was mostly too low, and came within a quarter of the measured ordering temperature for 7 of 9 in our first test but only 1 of 11 in a second, where it gave 0.1 to 2 times the measured one, and it was far too high for a ferromagnetic iodide."}, "notes": ["These values belong to the calculated collinear order, which may well not be the real one, and another order would have others.", "The couplings are from the energies of collinear orders, with the relaxed crystal held. 40 runs were made, in cells of up to 40 atoms. The k-meshes have 24 to 60 points.", "The model leaves out anisotropy, which can hold a collinear order against a small gain.", "The Curie–Weiss temperature is much rougher than an ordering temperature, and can have the wrong sign where couplings compete.", "A coupling's neighbours are the number of such pairs that an atom of its first site has, on average.", "With the same couplings, quantum spins S would have mean-field and Curie–Weiss temperatures (S + 1)/S times as large as these classical ones.", "With a U the couplings and magnons may still be too strong. Classical spins order too low, which can hide that in the temperature.", "The values leave out spin–orbit coupling.", "The remaining notes are on the crystal's structure and ground state.", "In our tests on oxides, the gap in r²SCAN with a U missed measured ones by 0.5 eV on average, and was about as often too wide as too narrow.", "r²SCAN+U can choose the wrong magnetic order, or give one to a crystal that really has none."], "caution": "Some of these results are doubtful; see the notes after them.", "values": {"curie_temperature_K": null, "mean_field_temperature_K": null, "curie_weiss_temperature_K": 9.1, "model_keeps_the_order": false, "magnon_bandwidth_meV": null, "mean_spins_with_what_they_induce_μB": {"Mn": 4.0}, "chief_couplings": [{"pair": "Mn–Mn", "distance_Å": 5.05, "neighbours": 2, "J_meV": 0.31}, {"pair": "Mn–Mn", "distance_Å": 5.17, "neighbours": 2, "J_meV": -0.41}, {"pair": "Mn–Mn", "distance_Å": 5.24, "neighbours": 2, "J_meV": -0.36}, {"pair": "Mn–Mn", "distance_Å": 5.41, "neighbours": 2, "J_meV": 0.41}, {"pair": "Mn–Mn", "distance_Å": 5.51, "neighbours": 2, "J_meV": 0.65}, {"pair": "Mn–Mn", "distance_Å": 5.6, "neighbours": 2, "J_meV": 0.29}, {"pair": "Mn–Mn", "distance_Å": 7.38, "neighbours": 2, "J_meV": 0.37}, {"pair": "Mn–Mn", "distance_Å": 7.41, "neighbours": 2, "J_meV": 0.36}, {"pair": "Mn–Mn", "distance_Å": 7.81, "neighbours": 2, "J_meV": -0.46}]}, "structure": {"cell": {"a": 5.047, "b": 5.168, "c": 5.405, "alpha": 62.71, "beta": 89.7, "gamma": 61.67}, "sites": [["Mg", "1a", 0, 0, 0], ["Mg", "1a", 0.4957, 0.9979, 0.507], ["Mn", "1a", 0.2809, 0.429, 0.8741], ["Ta", "1a", 0.7842, 0.4231, 0.3769], ["O", "1a", 0.073, 0.2521, 0.1678], ["O", "1a", 0.1808, 0.2471, 0.6768], ["O", "1a", 0.4099, 0.5234, 0.1594], ["O", "1a", 0.5608, 0.526, 0.669], ["O", "1a", 0.7065, 0.8772, 0.2028], ["O", "1a", 0.8854, 0.9477, 0.6644]], "relaxed_in": "r²SCAN+U (U = 1.7 eV on Mn)", "starting_structure": "a calculated one from the Alexandria database"}, "ground_state": {"method": "r²SCAN+U", "program": "dft", "energy_above_hull_meV_per_atom": 44, "magnetic_order": "ferromagnetic", "kind_of_order_is_decided_in_this_method": false}, "notes_on_the_results": {"notes": ["They are fitted to E = −Σ J e·e over pairs of unit vectors, so a positive J favours parallel spins. There are 16 couplings, out to 9.1 Å, which take in those of longer bonds. Of the couplings, 7 are too small to tell from none, and taken as none. The fit misses the energies by 0.01 meV per spin, where those energies span 3.5 meV per spin. One of the orders lies 0.29 meV per spin below the calculated order.", "All of one atom's couplings add up to: Mn +2.34 meV.", "Cooled in UppASD, the model ends in a spiral with a period of about 15 Å, 1.1 meV per spin below this order. That gain is 47.9% of the cooled state's energy. In that state the Mn–Mn pairs at 5.24 Å that are parallel in this order have a mean cosine of −0.39, and the Mn–Mn pairs at 7.81 Å that are parallel in this order have a mean cosine of −0.99.", "In a classical Monte Carlo (UppASD) the cooled state orders at 13 K, against 17 K in mean field. Since that state isn't the collinear order that was calculated, neither of its temperatures is given as a value.", "The remaining notes are on the crystal's structure and ground state.", "The magnetic order is undecided, since the lowest states are too close to rank with confidence.", "The gap depends on the order: in r²SCAN+U and on the same k-points, another state, with opposed spins and no net moment, has a gap that is 0.42 eV wider."]}, "run_times": {"this_property": ["r²SCAN+U single point, 40 runs (spin-polarised): from 14 s (20 atoms, 48 k-points) to 49 s (40 atoms, 24 k-points) on 16 vCPUs (AMD EPYC), summing to 21 min.", "UppASD, classical Heisenberg Monte Carlo temperature scan with the model's ground state (1 spin and 9 couplings per cell, supercells of some thousands of spins): 26 s on 16 vCPUs (Intel Xeon).", "Together these used 5.6 vCPU-hours."]}}